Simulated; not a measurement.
{"formula": "RbCuCl3", "space_group": "C2/c", "property": "phonon spectrum", "method": {"name": "harmonic phonons by finite displacements in r²SCAN+rVV10", "program": "The DFT code for the forces and phonopy 4.13 for the interpolation, with our own scripts for the force constants and sums", "known_error": "In our tests of r²SCAN on magnetic insulators, mostly with a U, the highest optical frequency at Γ, without any longitudinal shift, was typically 1% from the measured one and at worst 35% (17 crystals), and the entropy, which lacks the spins' part, up to 22% too low (4)."}, "notes": ["The force constants are from frozen waves at 8 distinct wavevectors, on a superlattice that is at least 13 Å across.", "Its magnetic state has less symmetry than its space group, as has any distortion that comes with it, which can split modes, and where it makes two kinds of one named point, the softer is listed.", "The LO–TO splitting is from Born charges and ε∞ found by perturbation theory with PBEsol+U, on the crystal as relaxed in PBEsol+U, with a U of 7 eV on Cu, so the longitudinal modes and the highest frequency are less sure than the rest.", "The optical frequencies at Γ are without the shift of the longitudinal modes.", "The sums over the modes are given whether or not the crystal survives to each temperature, and leave out anharmonicity, thermal expansion and the spins' part.", "An instability between the calculated wavevectors could be missed, as could a weak one to a uniform strain.", "The Debye temperature is that of a Debye spectrum with the same mean frequency, and can lie far from the usual one, which rests on the sound waves.", "The dispersion's lines are in the reciprocal axes of the conventional cell, and run from Γ up to the wave that doubles the primitive cell. A point with * is interpolated, which is least sure for the lowest branches, and can make a real mode imaginary. At ζ = 0 the longitudinal modes have their shift for that direction. The moments make some equivalent directions unlike. Each line is only one of those, and its indices don't say which.", "Wavevectors q are in the reciprocal axes of the conventional cell.", "The remaining notes are on the crystal's structure and ground state.", "A real form can lie above another if it is made at high pressure or temperature. DFT can also misrank two forms, as r²SCAN puts rutile above anatase, and hcp Co above bcc.", "Without a U, the gap in r²SCAN+rVV10 of a compound with moments on an open d shell can be several times too narrow.", "r²SCAN+rVV10 can choose the wrong magnetic order, or give one to a crystal that really has none."], "caution": "The crystal's structure or ground state is in some doubt; see the notes after the results.", "values": {"has_imaginary_modes": false, "highest_frequency_cm-1": 304, "optical_frequencies_at_gamma_cm-1": [37, 37, 38, 39, 46, 52, 56, 61, 64, 68, 70, 72, 75, 76, 78, 80, 82, 85, 87, 88, 96, 96, 96, 98, 106, 113, 114, 124, 125, 135, 138, 139, 140, 152, 162, 164, 166, 176, 179, 179, 181, 187, 190, 193, 196, 240, 246, 247, 255, 265, 268, 275, 279, 281, 291, 299, 302], "highest_longitudinal_frequency_at_gamma_cm-1": 304, "frequencies_at_zone_boundary_cm-1": {"q = (0, 0, 1/2)": [16, 16, 19, 20, 40, 40, 45, 45, 58, 58, 62, 62, 69, 69, 73, 73, 77, 77, 80, 80, 82, 82, 88, 88, 101, 102, 104, 105, 116, 116, 123, 123, 140, 141, 142, 142, 160, 160, 168, 168, 176, 176, 183, 183, 186, 186, 195, 195, 246, 247, 255, 255, 270, 270, 275, 275, 288, 288, 301, 301], "q = (1/2, 1/2, 0)": [23, 38, 40, 41, 42, 46, 56, 59, 59, 62, 68, 70, 70, 71, 76, 80, 80, 83, 85, 86, 88, 91, 93, 95, 101, 104, 106, 110, 112, 114, 126, 130, 136, 140, 140, 143, 150, 164, 165, 172, 175, 177, 179, 182, 186, 188, 190, 202, 242, 244, 246, 253, 263, 267, 275, 276, 280, 283, 295, 301], "q = (1, 0, 0)": [30, 40, 43, 44, 44, 45, 51, 53, 54, 67, 67, 69, 69, 72, 73, 75, 77, 82, 83, 83, 85, 89, 91, 94, 103, 104, 104, 108, 110, 114, 126, 130, 134, 136, 138, 143, 149, 160, 162, 168, 175, 177, 179, 182, 187, 192, 192, 204, 239, 243, 250, 256, 264, 271, 274, 275, 283, 289, 294, 299], "q = (1/2, 1/2, 1/2)": [38, 38, 39, 42, 47, 50, 55, 56, 59, 61, 65, 67, 73, 73, 75, 76, 78, 80, 86, 87, 87, 91, 92, 93, 99, 99, 108, 109, 115, 116, 125, 125, 139, 140, 141, 142, 155, 161, 168, 170, 177, 178, 181, 181, 188, 188, 190, 196, 243, 244, 248, 251, 265, 266, 274, 276, 280, 282, 297, 297], "q = (1, 0, 1/2)": [40, 40, 42, 42, 47, 47, 55, 55, 61, 61, 67, 67, 69, 69, 71, 71, 79, 79, 84, 84, 85, 86, 92, 92, 98, 98, 109, 109, 114, 115, 123, 124, 140, 140, 141, 141, 155, 155, 166, 166, 176, 176, 184, 184, 188, 188, 193, 193, 244, 244, 253, 254, 266, 266, 274, 274, 287, 287, 296, 296]}, "dispersion_cm-1": {"(ζ, 0, 0)": {"ζ = 0": [0, 0, 0, 37, 37, 38, 39, 46, 55, 56, 61, 64, 68, 70, 72, 75, 76, 78, 80, 84, 85, 88, 89, 96, 96, 96, 106, 107, 113, 114, 124, 125, 137, 138, 139, 140, 154, 162, 164, 166, 176, 179, 179, 181, 187, 190, 193, 196, 240, 246, 247, 255, 265, 268, 275, 281, 289, 291, 299, 304], "ζ = 1/2*": [19, 25, 36, 39, 43, 46, 49, 49, 56, 58, 59, 68, 69, 71, 71, 74, 74, 79, 82, 84, 88, 88, 90, 95, 100, 103, 103, 105, 110, 114, 125, 129, 135, 136, 140, 142, 152, 161, 163, 167, 176, 178, 179, 181, 187, 192, 193, 200, 239, 245, 248, 255, 265, 271, 275, 276, 283, 292, 299, 300], "ζ = 1": [30, 40, 43, 44, 44, 45, 51, 53, 54, 67, 67, 69, 69, 72, 73, 75, 77, 82, 83, 83, 85, 89, 91, 94, 103, 104, 104, 108, 110, 114, 126, 130, 134, 136, 138, 143, 149, 160, 162, 168, 175, 177, 179, 182, 187, 192, 192, 204, 239, 243, 250, 256, 264, 271, 274, 275, 283, 289, 294, 299]}, "(0, ζ, 0)": {"ζ = 0": [0, 0, 0, 37, 37, 38, 39, 46, 52, 57, 61, 64, 68, 70, 71, 75, 78, 80, 82, 84, 87, 88, 89, 96, 96, 98, 99, 106, 114, 114, 124, 125, 135, 138, 140, 141, 152, 162, 166, 166, 177, 179, 179, 181, 187, 190, 193, 196, 240, 247, 247, 255, 265, 268, 279, 281, 284, 291, 299, 302], "ζ = 1/2*": [23, 36, 41, 43, 45, 47, 56, 61, 61, 62, 65, 66, 70, 72, 77, 77, 81, 83, 86, 88, 89, 91, 92, 96, 98, 102, 106, 109, 112, 115, 127, 128, 137, 138, 142, 142, 149, 165, 166, 170, 175, 176, 180, 182, 188, 188, 195, 197, 242, 244, 246, 255, 263, 265, 275, 276, 278, 288, 296, 296], "ζ = 1": [30, 40, 43, 44, 44, 45, 51, 53, 54, 67, 67, 69, 69, 72, 73, 75, 77, 82, 83, 83, 85, 89, 91, 94, 103, 104, 104, 108, 110, 114, 126, 130, 134, 136, 138, 143, 149, 160, 162, 168, 175, 177, 179, 182, 187, 192, 192, 204, 239, 243, 250, 256, 264, 271, 274, 275, 283, 289, 294, 299]}, "(0, 0, ζ)": {"ζ = 0": [0, 0, 0, 37, 37, 38, 40, 46, 54, 56, 61, 64, 68, 70, 72, 75, 76, 78, 80, 83, 85, 87, 88, 96, 96, 97, 106, 110, 113, 114, 124, 125, 138, 139, 140, 145, 157, 162, 164, 166, 176, 179, 180, 181, 188, 190, 193, 196, 246, 247, 255, 257, 265, 268, 275, 281, 282, 291, 299, 303], "ζ = 1/4*": [7, 9, 23, 27, 29, 42, 45, 49, 51, 56, 61, 66, 70, 70, 73, 74, 75, 76, 81, 83, 83, 84, 86, 92, 97, 101, 106, 107, 114, 116, 124, 125, 139, 140, 140, 144, 158, 161, 166, 167, 176, 177, 181, 182, 186, 190, 193, 196, 246, 247, 255, 256, 267, 269, 275, 278, 285, 290, 300, 302], "ζ = 1/2": [16, 16, 19, 20, 40, 40, 45, 45, 58, 58, 62, 62, 69, 69, 73, 73, 77, 77, 80, 80, 82, 82, 88, 88, 101, 102, 104, 105, 116, 116, 123, 123, 140, 141, 142, 142, 160, 160, 168, 168, 176, 176, 183, 183, 186, 186, 195, 195, 246, 247, 255, 255, 270, 270, 275, 275, 288, 288, 301, 301]}}, "density_of_states": {"bin_width_cm-1": 20, "percent_of_modes": [0, 4, 10, 13, 14, 8, 7, 5, 9, 9, 0, 0, 7, 7, 6, 0]}, "mean_frequency_cm-1": 140, "mean_frequency_by_element_cm-1": {"Rb": 63, "Cu": 149, "Cl": 162}, "debye_temperature_of_the_mean_frequency_K": 268, "widest_gap_cm-1": 35, "branch_groups": [{"branches": 48, "range_cm-1": [0, 204], "kinetic_energy_percent": {"Cl": 57, "Rb": 25, "Cu": 18}}, {"branches": 12, "range_cm-1": [239, 304], "kinetic_energy_percent": {"Cl": 72, "Cu": 28}}], "zero_point_energy_meV_per_atom": 26.0, "vibrational_free_energy_meV_per_atom": {"50 K": 25, "100 K": 19, "200 K": -6, "298 K": -42, "600 K": -197, "1000 K": -461}, "vibrational_entropy_J_per_K_mol_atoms": {"50 K": 6.7, "100 K": 16.5, "200 K": 30.6, "298 K": 39.9, "600 K": 56.9, "1000 K": 69.5}, "isochoric_heat_capacity_J_per_K_mol_atoms": {"50 K": 10.4, "100 K": 17.7, "200 K": 22.5, "298 K": 23.8, "600 K": 24.6, "1000 K": 24.8}, "isochoric_specific_heat_at_298_K_J_per_g_K": 0.465, "mean_on_site_force_constant_N_per_m": {"Rb": 23, "Cu": 112, "Cl": 66}, "rms_displacement_along_one_axis_at_298_K_Å": {"Rb": 0.18, "Cu": 0.141, "Cl": 0.15}, "rms_displacement_along_one_axis_at_0_K_Å": {"Rb": 0.06, "Cu": 0.052, "Cl": 0.063}, "rms_displacement_by_axis_at_298_K_Å": {"Rb": {"a": 0.165, "b": 0.162, "c": 0.209}, "Cu": {"a": 0.139, "b": 0.142, "c": 0.143}, "Cl": {"a": 0.145, "b": 0.148, "c": 0.157}}}, "structure": {"cell": {"a": 11.945, "b": 6.84, "c": 12.099, "beta": 90.53}, "sites": [["Rb", "8f", 0.1669, 0.4795, 0.3733], ["Cu", "4a", 0, 0, 0], ["Cu", "4e", 0, 0.9571, 0.25], ["Cl", "8f", 0.0745, 0.2025, 0.1377], ["Cl", "8f", 0.0847, 0.2764, 0.6434], ["Cl", "8f", 0.1645, 0.0181, 0.9052]], "relaxed_in": "r²SCAN+rVV10", "starting_structure": "a calculated one from the Materials Project"}, "ground_state": {"method": "r²SCAN+rVV10", "program": "dft", "energy_above_hull_meV_per_atom": 15, "magnetic_order": "antiferromagnetic"}, "notes_on_the_results": {"notes": ["The zone's boundary is listed only where a wave doubles the cell. The softest mode there has 44% of its kinetic energy on Cl, 34% on Rb and 22% on Cu, and moves the atoms mostly along b.", "The forces are those of its calculated antiferromagnetic order at 0 K.", "The remaining notes are on the crystal's structure and ground state.", "The crystal lies 15 meV per atom above another structure of this formula, one from the Materials Project in space group I4/mcm."]}, "run_times": {"this_property": ["r²SCAN+rVV10 single point, 288 runs (spin-polarised): from 64 s (40 atoms, 72 k-points) to 6.2 min (80 atoms, 36 k-points) on 16 vCPUs, summing to 13 h.", "PBEsol+U single point, 4 runs (40 atoms, spin-polarised): from 13 s (12 k-points) to 35 s (48 k-points) on 16 vCPUs (AMD EPYC), summing to 98 s.", "PBEsol+U search for the lowest filling of the orbitals (40 atoms, 4 k-points, spin-polarised, light settings): 25 s on 4 vCPUs (AMD EPYC).", "PBEsol+U relaxation (40 atoms, 24 k-points, spin-polarised, 5 steps): 38 s on 16 vCPUs (AMD EPYC).", "PBEsol+U single point with band energies, 2 runs (40 atoms, 48 k-points, spin-polarised): 93 s (bands at 68 k-points) and 96 s (bands at 58 k-points) on 16 vCPUs (AMD EPYC).", "PBEsol+U DFPT permittivity and Born charges with their ground state (40 atoms, 24 k-points, further k-points of its own for the field's response, spin-polarised): 4.5 min on 16 vCPUs (AMD EPYC).", "phonopy, phonon spectrum and thermal properties from given force constants (20 atoms): 7 s on 4 vCPUs (AMD EPYC).", "phonopy, phonon density of states from given force constants (20 atoms): 3 s on 4 vCPUs (AMD EPYC).", "phonopy, phonon dispersion from given force constants (20 atoms): 2 s on 4 vCPUs (AMD EPYC).", "Together these used 213 vCPU-hours."]}}